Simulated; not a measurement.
{"formula": "MoSeS", "space_group": "P-6m2", "property": "refractive index and optical absorption", "method": {"name": "r²SCAN+rVV10 by independent particles, moved to HSE06's gap, without excitons, local fields, phonons or spin–orbit coupling", "program": "dft", "known_error": "In our tests on 54 crystals with direct gaps over 1.2 eV, it missed the refractive index measured below the gap by 3% on average, while Abbe numbers were about a quarter too high, and absorption near the edge was often only half the measured."}, "notes": ["Local fields would lower the index and the absorption most for light polarised perpendicular to its layers. In our tests on four layered semiconductors, that index less the one within the layers was 0.2 to 0.6 too high, so a large birefringence may be half the real one, and a small one many times too small or of the wrong sign."], "caution": "Some of these results are doubtful; see the notes after them.", "structure": {"cell": {"a": 3.237, "c": 12.766}, "sites": [["Mo", "1a", 0, 0, 0], ["Mo", "1d", "1/3", "2/3", 0.5], ["Se", "2g", 0, 0, 0.3683], ["S", "2h", "1/3", "2/3", 0.1204]], "relaxed_in": "r²SCAN+rVV10", "starting_structure": "a calculated one from the Alexandria database"}, "values": {"refractive_index_at_long_wavelengths": 3.58, "electronic_permittivity": 12.8, "refractive_index_at_589_nm": 4.63, "refractive_index_at_589_nm_by_polarisation": {"across c": 5.15, "along c": 3.39}, "birefringence_at_long_wavelengths": 0.791, "birefringence_at_589_nm": 1.76, "abbe_number": null, "onset_of_direct_absorption_at_1_per_μm_eV": 1.83, "onset_above_band_gap_eV": 0.84, "onset_of_direct_absorption_at_10_per_μm_eV": 2.07, "direct_absorption_at_589_nm_per_μm": 13, "efficiency_of_an_ideal_solar_cell_0.5_μm_thick_by_direct_absorption_percent": 13.0}, "ground_state": {"method": "r²SCAN+rVV10", "program": "dft", "energy_above_hull_meV_per_atom": 13, "magnetic_order": "none"}, "notes_on_the_results": {"notes": ["Every transition is moved up by 0.26 eV, which makes the least direct gap 1.10 eV, as in HSE06. The band gap in HSE06 is 0.99 eV, and without phonons nothing is absorbed between the two.", "The transition across r²SCAN+rVV10's least direct gap, at K, is weak: its Kane energy 2|p|²/m is 0.02 eV, as a mean over polarisations (0.04 across c and 0.00 along c). The first transition at that point whose mean Kane energy is 1 eV or more lies 0.75 eV higher.", "Direct absorption that is under 1 per μm, but can still matter in a thick piece, begins at the least direct gap of 1.10 eV.", "Some polarisation reaches 1 per μm at 1.83 eV, and at 2.38 eV all of them do, a spread of 0.55 eV. By axis, it is first reached at 1.83 eV across c and 2.38 eV along c.", "Up to 8 eV, the mean ε₂, smoothed, has peaks of 19 at 3.1 eV and 14 at 5.3 eV.", "Light of 589 nm lies above the direct gap, so the index there is the real part of a complex one, which we haven't tested and which can change fast with the wavelength. The mean index rises by 0.3520 from 656 to 486 nm, for an Abbe number of 10.3, which doesn't count, since the crystal absorbs at or near those wavelengths.", "Sunlight (AM1.5G) offers 49.0 mA/cm² above the band gap of 0.99 eV, of which a film 500 nm thick on a mirror, with no reflection at its front, absorbs 20.9 by direct transitions. With only the radiative loss of a perfect absorber with that gap, a film's efficiency would be 13.0%.", "The onsets share the error of HSE06's gap. In our tests on 27 semiconductors to which it gave under 1 eV, HSE06 missed the measured gap by 0.2 eV on average.", "The remaining notes are on the crystal's structure and ground state.", "At its size, the gap in r²SCAN+rVV10 is typically 20 to 40% too narrow, by our tests, and can be under half the real one."]}, "run_times": {"this_property": ["HSE06 single point with band energies (6 atoms, 243 k-points, bands at 4 k-points): 25 s on 16 vCPUs (AMD EPYC).", "HSE06 single point (6 atoms, 243 k-points): 22 s on 16 vCPUs (AMD EPYC).", "r²SCAN+rVV10 single point with independent-particle optics, 2 runs (6 atoms, 363 k-points): 14 s (1 k-point for the optics, 20 empty bands) and 2.8 min (34 empty bands) on 4 vCPUs (AMD EPYC).", "Together these used 25 vCPU-minutes."]}}